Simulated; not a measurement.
{"formula": "ZnTe", "space_group": "F-43m", "property": "point defect", "of": {"defect": "Ti on Zn's site"}, "method": {"name": "r²SCAN+rVV10 supercell at one k-point, searched from several starting structures in PBEsol, corrected for its size, and set against HSE06's band edges, with the energies of the states that are stable or nearly so from a larger supercell of 128 atoms", "program": "VASP 6.6.1, with our DFT code for the band edges and the permittivity, and pydefect 0.10.1 for the correction", "known_error": "Twenty-nine levels of Ti to Cu, nearly all in tetrahedral semiconductors, were 0.2 eV from measured ones on average, but both in gaps of over 3.5 eV were 0.8 too high; formation energies were 0.5 eV off for Schottky and Frenkel pairs, nearly all in halides, and a like calculation of neutral oxygen vacancies was 0.8 eV off; those tests had no larger supercell. This method failed a later check on 3d metals on a host atom's site, though it would have passed without the cases in Ge. It missed 8 of 35 measured levels, and we allowed at most a fifth. With each missed one put at a band edge, it was off by 19% of the gap on average, and a guess of mid-gap by 23%. That leaves out 10 more, which it hadn't been run for. Of the 19 in hosts other than Ge it missed 1, and was off by 10%, against that guess's 24%."}, "notes": ["Charges from +2 to −4 were calculated, in a supercell of 54 atoms whose images lie 12.9 Å apart. There, at one mean-value k-point, away from Γ, VASP relaxed 28 defect structures with PBEsol, and then, with r²SCAN+rVV10, the best at each charge that the defect held. A relaxation stops, often at its first step in the second functional, once it is predicted to gain under 4 meV more in the first or 8 meV in the second, and that gain is counted. One that runs out of steps may have up to 50 meV left. The size correction (after Kumagai and Oba) uses a static permittivity of 10.3.", "The remaining notes are on the crystal's structure and ground state.", "The gap in r²SCAN+rVV10 is typically 20 to 30% too narrow, by our tests.", "With spin–orbit coupling a gap in r²SCAN+rVV10 is usually too narrow, so it needn't be nearer the real one than the gap without."], "caution": "Some of these results are doubtful; see the notes after them.", "values": {"host_band_gap_eV": 2.32, "stable_charges": [2, 1, 0], "transition_levels": [{"charges": "+2/+1", "above_valence_band_eV": 0.15, "below_conduction_band_eV": 2.17}, {"charges": "+1/0", "above_valence_band_eV": 0.77, "below_conduction_band_eV": 1.55}], "formation_energy_with_fermi_level_at_valence_band_top_eV": {"+2": 0.18, "+1": 0.33, "0": 1.1, "-1": 3.59}, "formation_energy_with_fermi_level_in_mid_gap_eV": 1.1, "growth_for_these_energies": {"favours_the_defect": "most", "chemical_potentials_from_elements_at_0_K_eV": {"Ti": -0.72, "Zn": -0.08}, "in_equilibrium_with": ["solid Ti₃Te₄ from the Materials Project", "solid TiZn₂ from the Materials Project"]}, "unpaired_electrons": {"+2": 0, "+1": 1, "0": 2}, "capture_of_a_carrier": {"charge_before": 1, "captures": "electron", "zero_phonon_line_eV": 1.55, "relaxation_energy_eV": 0.15, "mean_phonon_energy_meV": 21, "huang_rhys_factor": 7.1, "classical_barrier_to_nonradiative_capture_eV": 3.26, "emission_peak_if_radiative_eV": 1.4, "emission_width_at_300_K_eV": 0.21}}, "structure": {"cell": {"a": 6.082}, "sites": [["Zn", "4a", 0, 0, 0], ["Te", "4c", 0.25, 0.25, 0.25]], "relaxed_in": "r²SCAN+rVV10", "starting_structure": "a measured one from the Crystallography Open Database"}, "ground_state": {"method": "r²SCAN+rVV10", "program": "our DFT code", "energy_above_hull_meV_per_atom": 0, "magnetic_order": "none"}, "notes_on_the_results": {"notes": ["Aligned by the mean electrostatic potential, HSE06's valence-band top lies 0.26 eV below r²SCAN+rVV10's, and its conduction-band bottom 0.22 eV above r²SCAN+rVV10's, whose gap is 1.84 eV with the supercell's settings. These values leave out spin–orbit coupling, which narrows the ground state's gap by 0.28 eV. Unless it is said below, a deep level stays put while those edges move, so its depth changes by that edge's shift.", "With r²SCAN+rVV10, VASP also relaxed the states that are stable or nearly so in a larger supercell, of 128 atoms whose images lie 17.2 Å apart, and corrected them likewise. That changed their energies by −0.01 eV at +2, +0.02 eV at +1, 0.00 eV at 0 and +0.02 eV at −1. The results include those changes, while the structures, the relaxation that follows a capture and any other state's energy are the first cell's. Counting from the valence-band top, the first cell alone gave (+2/+1) at 0.13 eV; (+1/0) at 0.79 eV.", "No negative state was found to be stable in the gap (though the crossing (0/−1) lies only 0.17 eV inside the conduction band).", "At a charge of +2, it has 4 Te at 2.63 Å, where Zn had 4 Te at 2.63 Å. At a charge of +1, with one unpaired electron and 86% of the atoms' spin on one Ti, it has 4 Te at 2.70 Å, where Zn had 4 Te at 2.63 Å. At a charge of 0, with two unpaired electrons and 90% of the atoms' spin on one Ti, it has 4 Te at 2.75 Å, where Zn had 4 Te at 2.63 Å.", "At a charge of +1 the defect can capture an electron from the conduction-band bottom, which frees 1.55 eV. The atoms then move, by 1.8 amu^½ Å in mass-weighted distance, and give 0.15 eV to phonons, so the emission peaks at 1.40 eV. Of that relaxation, 0.05 eV is the correction for the cell's size, mostly for the ions' polarisation beyond it. The motion and its forces are only those within the cell. By the forces that set off that motion, the phonons' mean energy is 21 meV, and so the Huang–Rhys factor is 7.1. That makes the band 0.13 eV wide at half its height in the cold, and 0.21 eV at 300 K. The two states' parabolas cross 3.3 eV up, which is the classical barrier to capture without light. Any error in HSE06's gap passes into these energies. Stiff modes rule the phonons' mean energy, so the Huang–Rhys factor is a lower bound. This isn't the light of a transition within Ti's own d or f shells, which wasn't calculated. In our tests in GaN, this method's emission peaks were 0.15 to 0.9 eV too low.", "Where Ti has a partly filled d or f shell, its levels are less sure, since r²SCAN misplaces such a shell. That near the valence-band top, and at so high a charge, (+2/+1) may not lie in the gap at all, given the error of the correction for the cell's size.", "With the Fermi level at the valence-band top, the formation energy is 7.43 eV at a charge of −2 and 14.24 eV at −4. By these runs those charges are never stable, and in a larger cell the defect may not keep them.", "The level (+2/+1) lies inside r²SCAN's own valence band, and would leave the gap if it moved with that edge to HSE06's. Each charge's spin was chosen at a k-point that splits degenerate levels, and in PBEsol unless another came close there, so a higher one may be the true one. Only the nearest neighbours are listed, so longer bonds may be left out.", "The functionals r²SCAN+rVV10, HSE06 and DD-RSH-CAM agree that this defect can turn positive (a donor level), but not on its charges: in r²SCAN+rVV10 it is stable at a charge of +2, +1 and 0; in HSE06 and DD-RSH-CAM at +1 and 0. A level counts here however deep it is, and needn't dope the crystal. The one level that can be compared is (+1/0): r²SCAN+rVV10, HSE06 and DD-RSH-CAM put it 33%, 29% and 31% of the way up their gaps, and differ by 4% of the gap. These results aren't independent: each hybrid starts from r²SCAN+rVV10's structures and spins and tries no other charge, and r²SCAN+rVV10 takes HSE06's band edges.", "Across a series of dopants on Zn's site in this crystal, r²SCAN+rVV10 and HSE06 agree on the trend of the levels that both give as values. Among 5 dopants, 13 pairs of those levels have the same charges and lie at least 5% of the gap apart in some functional, and both put 13 of these pairs in the same order. That leaves out any level that one of them doesn't settle, on which they may agree less. On whether a dopant can turn positive, negative, both or neither anywhere in the gap, they agree for 4 of the 5 whose stable charges both give. DD-RSH-CAM has too few of those levels to be compared."]}, "run_times": {"this_property": ["Our DFT code, r²SCAN single point, 2 runs (2 atoms): 4 s (6×6×6 k-mesh) and 5 s (9×9×9 k-mesh) on 4 vCPUs (AMD EPYC).", "Our DFT code, r²SCAN single point with band energies, 3 runs (2 atoms): from 3 s (6×6×6 k-mesh, bands at 9 k-points) to 4 s (6×6×6 k-mesh, bands at 45 k-points) on 4 vCPUs (AMD EPYC), summing to 10 s.", "Our DFT code, HSE06 single point with band energies (2 atoms, 6×6×6 k-mesh, bands at 3 k-points): 14 s on 16 vCPUs (AMD EPYC).", "Our DFT code, r²SCAN DFPT Γ-point phonons, permittivity and Born charges with their ground state (2 atoms, 7×7×7 k-mesh, further k-points of its own for the field's response): 13 s on 4 vCPUs (AMD EPYC).", "pydefect, finite-size charge corrections, 33 runs: 1 to 4 s each on 4 vCPUs, summing to 77 s.", "Its runs, timed or not, include those on the perfect crystal, and any on an element, but not those behind its hull of competing phases."]}}